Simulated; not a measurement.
{"formula": "Y2CClF", "space_group": "P3m1", "property": "refractive index and optical absorption", "method": {"name": "r²SCAN+rVV10 by independent particles, moved to HSE06's gap, without excitons, local fields, phonons or spin–orbit coupling", "program": "dft", "known_error": "In our tests on 54 crystals with direct gaps over 1.2 eV, it missed the refractive index measured below the gap by 3% on average, while Abbe numbers were about a quarter too high, and absorption near the edge was often only half the measured."}, "notes": ["The onsets share the error of HSE06's gap. In our tests on 150 semiconductors to which it gave 1 to 4 eV, HSE06 missed the measured gap by 0.3 eV on average, and was up to about 1 eV too narrow in ionic ones.", "The remaining notes are on the crystal's structure and ground state.", "The gap in r²SCAN+rVV10 is typically 20 to 30% too narrow, by our tests."], "caution": "The crystal's structure or ground state is in some doubt; see the notes after the results.", "values": {"refractive_index_at_long_wavelengths": 2.46, "electronic_permittivity": 6.07, "refractive_index_at_589_nm": 3.09, "refractive_index_at_589_nm_by_polarisation": {"across c": 3.34, "along c": 2.51}, "birefringence_at_long_wavelengths": 0.216, "birefringence_at_589_nm": 0.822, "abbe_number": null, "onset_of_direct_absorption_at_1_per_μm_eV": 2.15, "onset_above_band_gap_eV": 0.13, "onset_of_direct_absorption_at_10_per_μm_eV": 2.24, "direct_absorption_at_589_nm_per_μm": 0, "efficiency_of_an_ideal_solar_cell_0.5_μm_thick_by_direct_absorption_percent": 18.1}, "structure": {"cell": {"a": 3.663, "c": 7.713}, "sites": [["Y", "1a", 0, 0, 0], ["Y", "1b", "1/3", "2/3", 0.3498], ["C", "1c", "2/3", "1/3", 0.1866], ["Cl", "1a", 0, 0, 0.5895], ["F", "1b", "1/3", "2/3", 0.8816]], "relaxed_in": "r²SCAN+rVV10", "starting_structure": "a calculated one from the Open Quantum Materials Database"}, "ground_state": {"method": "r²SCAN+rVV10", "program": "dft", "energy_above_hull_meV_per_atom": 18, "magnetic_order": "none"}, "notes_on_the_results": {"notes": ["Every transition is moved up by 0.54 eV, which makes the least direct gap 2.15 eV, as in HSE06. The band gap in HSE06 is 2.03 eV, and without phonons nothing is absorbed between the two.", "The transition across r²SCAN+rVV10's least direct gap, at M, is allowed: its Kane energy 2|p|²/m is 1.04 eV, as a mean over polarisations (1.6 across c and 0.00 along c).", "Some polarisation reaches 1 per μm at 2.15 eV, and at 2.46 eV all of them do, a spread of 0.30 eV. By axis, it is first reached at 2.15 eV across c and 2.46 eV along c.", "Up to 9 eV, the mean ε₂, smoothed by 0.1 eV, has peaks of 5.1 at 2.5 eV, 5.0 at 3.9 eV, 3.5 at 5.2 eV and 6.2 at 7.1 eV.", "The mean index doesn't rise from 656 nm to 486, where it is 2.80 and 2.79, so it has no Abbe number.", "Sunlight (AM1.5G) offers 14.0 mA/cm² above the band gap of 2.03 eV, of which a film 500 nm thick on a mirror, with no reflection at its front, absorbs 11.4 by direct transitions. With only the radiative loss of a perfect absorber with that gap, a film's efficiency would be 18.1%.", "The remaining notes are on the crystal's structure and ground state.", "The crystal's strongest bonds, judged by their lengths, formed layers before its relaxation, and now form a three-dimensional network."]}, "run_times": {"this_property": ["HSE06 single point with band energies (5 atoms, 144 k-points, bands at 4 k-points): 18 s on 16 vCPUs (AMD EPYC).", "r²SCAN+rVV10 single point with independent-particle optics (5 atoms, 243 k-points, 49 bands, k·p interpolation between the k-points): 17 s on 4 vCPUs (AMD EPYC).", "r²SCAN+rVV10 single point with independent-particle optics (5 atoms, 243 k-points, 1 k-point for the optics, 19 empty bands): 11 s on 4 vCPUs (AMD EPYC).", "Together these used 6.7 vCPU-minutes."]}}